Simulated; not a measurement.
{"material": "amorphous Zr₆₆Mo₃₄", "family": "amorphous metals", "design": {"base": "Zr", "second": "Mo", "second_percent": 34, "third": null, "third_percent": 0, "fourth": null, "fourth_percent": 0}, "nominal_atomic_percent": {"Mo": 34.0, "Zr": 66.0}, "method": "One cell of this glass, which learned potentials quenched from the melt and DFT then relaxed. One cell's values scatter about the glass's. So fast a quench leaves more disorder than a real glass has, and the composition may really crystallise or unmix. VASP then calculated the cells in r²SCAN at one k-point, without spin. A cell counts as relaxed if no force is over 0.15 eV/Å. For the moduli, our DFT code relaxed the atoms of this cell further, to a tolerance of 0.01 eV/Å, in r²SCAN at one k-point, at VASP's volume and with spin treated as in VASP. Atoms moved by up to 0.52 Å, so the moduli are of a slightly different structure from the other values'. Our DFT code then relaxed the atoms again under each of six strains, at ±1%. A cell gives no moduli if an atom then moves by over 0.15 Å. One k-point is coarse for a metal, so a finer mesh could move the moduli either way. The moduli are Voigt's averages, an upper bound. Neighbours are counted within the mean of their solid-angle shells, and their means are over the atoms. The mean bond length averages each kind of bond's median. The formation energy is from the elements' crystals and molecules, whose runs had their own cutoff and k-meshes, with no correction.", "check_against_measurements": {"summary": "Against measurements on amorphous metals, this method's mean error, and its root-mean-square error in a change, were: density 3% high and 9% (31 cases); Young's modulus 9% low and 17% (58 cases, and 2 with no value). Over amorphous materials of all sorts, they were 1% high and 2% for 50 bond lengths, and 1% high and 13% for 53 coordination numbers. No formation energy or thermal conductivity was compared. Magnetisations were compared almost only for alloys rich in Fe, Co and Ni. The spins start parallel, so a dilute alloy can keep a moment here and really be no ferromagnet, as Co₄₅Y₅₅ did, with 0.12 T. Moduli for which DFT relaxed the atoms under strain, as here, weren't compared with measurements. In those that were, a learned potential proposed how the atoms shift, which relaxes them less fully, and so gives stiffer values. So this record's method is probably further below measured moduli, on average, than that comparison shows.", "properties": {"density": {"bar": "missed, with an error in a change of 9%, against a bar of 5.5% and 80% for predicting no change", "least_change_taken_as_resolved": "10%"}, "Young's modulus": {"bar": "unchecked", "least_change_taken_as_resolved": "22%"}}}, "atoms_in_the_cell": {"Mo": 34, "Zr": 66}, "density_g_per_cm3": 7.463, "youngs_modulus_gpa": 72.17, "mean_coordination": 12.66, "mean_bond_length_angstrom": 3.116, "formation_energy_ev_per_atom": 0.148, "bulk_modulus_gpa": 116.011, "shear_modulus_gpa": 25.843, "failures": [], "structure_from_the_learned_potential": {"cubic_cell_side_angstrom": 12.751, "positions_angstrom": {"Mo": [[4.219, 5.581, 5.864], [6.073, 6.486, 4.495], [9.547, 9.925, 5.752], [12.525, 6.436, 5.753], [2.075, 4.917, 7.129], [5.091, 2.369, 10.045], [6.965, 0.161, 9.781], [1.125, 1.89, 5.936], [11.177, 4.899, 3.751], [12.406, 4.361, 1.712], [2.636, 10.211, 5.578], [5.895, 5.622, 1.117], [4.071, 1.674, 1.577], [1.851, 8.056, 10.619], [0.142, 0.38, 9.4], [8.582, 0.545, 2.819], [0.684, 11.565, 0.964], [7.578, 2.342, 11.416], [5.024, 3.627, 12.464], [11.53, 9.944, 3.145], [3.247, 9.806, 8.182], [0.175, 3.637, 12.188], [3.813, 9.596, 10.633], [7.89, 9.426, 7.688], [5.905, 10.948, 8.466], [8.869, 7.61, 9.487], [11.041, 11.166, 11.468], [9.812, 3.131, 10.937], [8.073, 4.701, 0.293], [8.544, 12.4, 7.627], [7.73, 8.215, 5.248], [2.199, 8.766, 0.248], [2.663, 1.891, 3.849], [3.83, 2.872, 5.81]], "Zr": [[11.766, 2.207, 4.014], [4.759, 4.052, 3.219], [3.686, 6.901, 2.504], [1.086, 1.48, 1.688], [2.612, 4.19, 1.03], [0.794, 6.34, 12.565], [6.33, 11.804, 1.846], [0.233, 5.978, 9.249], [9.922, 0.565, 9.828], [8.649, 10.424, 10.148], [5.799, 1.224, 4.126], [0.969, 10.875, 10.603], [12.503, 9.4, 5.373], [0.751, 8.626, 7.98], [3.526, 12.135, 3.009], [10.445, 12.185, 5.073], [5.237, 8.642, 6.547], [0.343, 7.101, 2.911], [5.777, 1.195, 7.414], [10.192, 7.589, 4.066], [3.486, 6.934, 8.569], [6.946, 2.305, 1.538], [5.13, 9.578, 3.844], [7.305, 7.688, 2.321], [8.639, 10.369, 3.205], [0.753, 12.232, 4.217], [10.978, 10.803, 8.227], [8.057, 2.756, 8.444], [3.73, 12.45, 6.111], [7.178, 6.356, 7.495], [9.922, 5.037, 8.77], [8.768, 1.979, 5.192], [11.051, 12.21, 1.873], [10.584, 5.467, 11.616], [10.437, 7.649, 7.297], [11.286, 8.435, 10.561], [1.548, 4.498, 4.226], [12.271, 9.2, 0.543], [2.533, 2.137, 8.29], [6.067, 8.225, 9.637], [10.105, 2.829, 1.136], [4.944, 4.227, 8.331], [4.915, 9.111, 0.883], [12.184, 4.082, 6.657], [2.318, 1.646, 11.577], [4.195, 6.679, 11.891], [1.911, 9.643, 2.789], [2.668, 4.483, 10.56], [6.941, 5.012, 10.553], [6.534, 3.836, 5.763], [12.483, 2.989, 9.638], [5.385, 0.702, 12.108], [7.006, 11.465, 5.59], [12.029, 0.852, 12.015], [2.397, 7.513, 5.413], [8.174, 4.669, 3.097], [6.191, 10.664, 11.525], [3.17, 11.56, 0.076], [8.621, 0.043, 12.607], [11.235, 1.302, 7.218], [10.296, 6.563, 1.385], [3.765, 12.342, 9.541], [9.247, 9.796, 0.39], [9.385, 5.084, 5.749], [7.766, 7.44, 12.091], [1.062, 11.874, 7.377]]}}, "structure_relaxed_by_dft": {"cubic_cell_side_angstrom": 12.735, "positions_angstrom": {"Mo": [[4.279, 5.65, 5.82], [6.172, 6.474, 4.503], [9.557, 9.99, 5.745], [12.376, 6.508, 5.73], [2.14, 4.881, 7.252], [5.121, 2.273, 10.008], [6.998, 0.078, 9.8], [1.025, 1.822, 5.987], [11.178, 4.91, 3.639], [12.6, 4.281, 1.822], [2.537, 10.175, 5.558], [5.794, 5.618, 1.171], [4.122, 1.733, 1.416], [1.804, 7.981, 10.57], [0.31, 0.379, 9.479], [8.656, 0.598, 2.826], [0.699, 11.577, 1.135], [7.54, 2.258, 11.304], [4.968, 3.515, 12.493], [11.52, 10.161, 3.223], [3.142, 9.804, 8.156], [12.682, 3.607, 12.196], [3.786, 9.507, 10.658], [7.888, 9.447, 7.69], [5.942, 10.894, 8.449], [8.884, 7.576, 9.508], [11.069, 11.132, 11.572], [9.882, 3.032, 10.865], [8.019, 4.69, 0.273], [8.573, 12.449, 7.642], [7.781, 8.315, 5.205], [2.188, 8.423, 0.34], [2.636, 1.91, 3.918], [3.851, 2.867, 5.815]], "Zr": [[11.802, 2.233, 3.999], [4.763, 4.029, 3.221], [3.704, 6.894, 2.703], [1.162, 1.503, 1.65], [2.619, 4.392, 1.069], [0.571, 6.218, 12.456], [6.303, 11.792, 1.886], [0.119, 6.018, 9.236], [9.942, 0.517, 9.894], [8.657, 10.41, 10.185], [5.796, 1.256, 4.139], [0.954, 10.727, 10.514], [12.49, 9.343, 5.378], [0.667, 8.667, 8.043], [3.511, 12.188, 2.89], [10.437, 12.3, 5.114], [5.219, 8.704, 6.53], [0.386, 7.052, 2.868], [5.771, 1.175, 7.382], [10.228, 7.776, 3.854], [3.477, 6.918, 8.552], [6.959, 2.233, 1.454], [5.104, 9.672, 3.912], [7.255, 7.731, 2.292], [8.612, 10.44, 3.149], [0.775, 12.234, 4.236], [10.914, 10.779, 8.253], [8.066, 2.66, 8.449], [3.713, 12.395, 6.042], [7.184, 6.391, 7.469], [9.904, 4.902, 8.522], [8.848, 2.131, 5.168], [11.049, 12.327, 1.859], [10.304, 5.505, 11.372], [10.367, 7.679, 7.258], [11.275, 8.451, 10.624], [1.644, 4.519, 4.286], [12.312, 9.159, 0.66], [2.658, 2.108, 8.267], [6.023, 8.141, 9.559], [10.118, 2.809, 1.131], [4.941, 4.248, 8.293], [4.743, 9.192, 1.044], [12.212, 4.116, 6.56], [2.419, 1.662, 11.491], [4.268, 6.711, 11.916], [1.939, 9.609, 2.808], [2.674, 4.507, 10.512], [6.871, 4.992, 10.524], [6.59, 3.877, 5.783], [12.614, 3.036, 9.574], [5.365, 0.479, 12.084], [7.055, 11.503, 5.565], [12.107, 0.86, 12.009], [2.278, 7.454, 5.603], [8.113, 4.618, 2.996], [6.245, 10.406, 11.637], [3.002, 11.516, 12.687], [8.601, 12.682, 12.647], [11.144, 1.45, 7.304], [10.301, 6.389, 1.274], [3.755, 12.276, 9.467], [9.312, 9.615, 0.378], [9.326, 5.307, 5.573], [7.623, 7.406, 12.079], [1.001, 11.901, 7.387]]}}, "run_times": ["tight r²SCAN relaxation in our DFT code, 5 runs (100 atoms): 45 to 159 s each on 16 vCPUs (AMD EPYC, Intel Xeon).", "r²SCAN relaxations in our DFT code at a strain of each sign, 28 runs (100 atoms): 77 to 279 s each on 16 vCPUs (AMD EPYC, Intel Xeon)."]}